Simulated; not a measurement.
{"formula": "Ba3ZrS5", "space_group": "I4/mcm", "property": "effective masses", "method": {"name": "r²SCAN+rVV10 without spin–orbit coupling or phonons, as the bare bands' conductivity masses, averaged over each edge's carriers at 300 K", "program": "The DFT code and BoltzTraP2 26.3.1", "known_error": "In our tests against HSE06 with spin–orbit coupling, r²SCAN's mean masses were 8% off for the electrons of 12 semiconductors and 13% off for the holes of nine, which were mostly too light."}, "notes": ["A carrier's mass is the harmonic mean over directions.", "The distance to the next band is the least at one k-point, among the states within 0.1 eV of the edge.", "Coordinates of k are in the reciprocal axes of the conventional cell.", "The remaining notes are on the crystal's structure and ground state.", "The gap in r²SCAN+rVV10 is typically 20 to 30% too narrow, by our tests."], "values": {"electron_mass_mₑ": 1.3, "electron_masses_by_direction_mₑ": {"in the ab plane": 1.8, "along c": 0.87}, "electron_density_of_states_mass_mₑ": 2.8, "effective_density_of_conduction_states_at_300_K_per_cm3": 1.2e+20, "conduction_bottom_at": "zone-boundary point k = (0.5, 0.5, 0)", "distance_to_the_next_conduction_band_eV": 0.19, "hole_mass_mₑ": 0.82, "hole_masses_by_direction_mₑ": {"in the ab plane": 1.7, "along c": 0.41}, "hole_density_of_states_mass_mₑ": 0.99, "effective_density_of_valence_states_at_300_K_per_cm3": 2.5e+19, "valence_top_at": "zone-boundary point k = (0, 0, 1)", "distance_to_the_next_valence_band_eV": 0.1}, "structure": {"cell": {"a": 8.427, "c": 14.468}, "sites": [["Ba", "4a", 0, 0, 0.25], ["Ba", "8h", 0.1602, 0.6602, 0], ["Zr", "4b", 0, 0.5, 0.25], ["S", "4c", 0, 0, 0], ["S", "16l", 0.1566, 0.6566, 0.3514]], "relaxed_in": "r²SCAN+rVV10", "starting_structure": "a calculated one from the Alexandria database"}, "ground_state": {"method": "r²SCAN+rVV10", "program": "dft", "energy_above_hull_meV_per_atom": 63, "magnetic_order": "none"}, "run_times": {"this_property": ["r²SCAN+rVV10 single point with band energies, 6 runs (18 atoms, 16 k-points): from 10 s (bands at 18 k-points) to 72 s (bands at 320 k-points) on 16 vCPUs, summing to 3.7 min.", "BoltzTraP2, band interpolation and Boltzmann transport (18 atoms, 6 bands, 424 irreducible k-points): 9 s on 4 vCPUs (AMD EPYC).", "Together these used 60 vCPU-minutes."]}}